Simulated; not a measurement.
{"formula": "VPt12In3", "space_group": "P4/mmm", "property": "plasma frequency and Fermi velocity", "method": {"name": "r²SCAN", "program": "The DFT code and BoltzTraP2 26.3.1", "known_error": "In our tests on 28 metals, its plasma frequencies missed the measured ones by 13% in the median and were mostly too high, most of all in the magnets Fe and FeSn, at 1.7 and 2.6 times the measured."}, "notes": ["BoltzTraP2 interpolated the bands from 546 irreducible k-points. The sums over the Fermi surface are at 300 K, without spin–orbit coupling. The plasma frequency is Drude's, unscreened. All electrons are taken to have one mean free path λ, which isn't calculated. Correlations that make electrons heavier are left out.", "These are the figures of the magnetic order that is given, and can change much with that order.", "The remaining notes are on the crystal's structure and ground state.", "r²SCAN can give a metal moments that are too large, or that the real one lacks, and can choose the wrong order."], "caution": "The crystal's structure or ground state is in some doubt; see the notes after the results.", "structure": {"cell": {"a": 3.982, "c": 15.951}, "sites": [["V", "1a", 0, 0, 0], ["Pt", "1c", 0.5, 0.5, 0], ["Pt", "1d", 0.5, 0.5, 0.5], ["Pt", "2h", 0.5, 0.5, 0.2447], ["Pt", "4i", 0, 0.5, 0.1166], ["Pt", "4i", 0, 0.5, 0.3731], ["In", "1b", 0, 0, 0.5], ["In", "2g", 0, 0, 0.2478]], "relaxed_in": "r²SCAN", "starting_structure": "a calculated one from the Alexandria database"}, "values": {"plasma_frequency_eV": 3.33, "rms_fermi_velocity_1e5_m_per_s": 3.02, "resistivity_times_mean_free_path_1e-16_ohm_m2": 14.6, "lowest_plasma_frequency_eV": 2.62, "highest_plasma_frequency_eV": 3.63, "resistivity_times_mean_free_path_along_best_axis_1e-16_ohm_m2": 12.4, "resistivity_times_mean_free_path_along_worst_axis_1e-16_ohm_m2": 22.5, "spin_polarisation_of_current_percent": -1}, "ground_state": {"method": "r²SCAN", "program": "dft", "energy_above_hull_meV_per_atom": 0, "magnetic_order": "ferromagnetic", "kind_of_order_is_decided_in_this_method": false}, "notes_on_the_results": {"notes": ["The plasma frequency is 3.63 eV in the ab plane and 2.62 along c, with a root mean square of 3.33.", "The resistivity times λ is 12.4 × 10⁻¹⁶ Ω m² in the ab plane and 22.5 along c, with a harmonic mean of 14.6.", "The mean plasma frequency is 2.34 eV for the majority spin and 2.37 eV for the minority spin, which add in squares. In these sums the two spins have 0.40 and 0.34 states per eV and atom, with root-mean-square velocities of 2.88 and 3.18 × 10⁵ m/s. With one relaxation time, the current's spin polarisation is 1%, in favour of the minority spin.", "The remaining notes are on the crystal's structure and ground state.", "The magnetic order is undecided, since the lowest states are too close to rank with confidence."]}, "run_times": {"this_property": ["r²SCAN single point with band energies, 8 runs (16 atoms, 1,152 k-points, spin-polarised): from 47 s (bands at 40 k-points) to 2.2 min (bands at 207 k-points) on 16 vCPUs, summing to 13 min.", "BoltzTraP2, band interpolation and Boltzmann transport, 4 runs (16 atoms): from 4 s (24 bands, 40 irreducible k-points) to 10 s (25 bands, 546 irreducible k-points) on 4 vCPUs (AMD EPYC), summing to 24 s.", "Together these used 3.4 vCPU-hours."]}}